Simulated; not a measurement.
{"formula": "YRhPt2Ge2", "space_group": "P-3m1", "property": "orbital make-up of the electronic states", "method": {"name": "r²SCAN, with Löwdin's projections of the states", "program": "our DFT code", "known_error": "In our tests on 61 crystals, our DFT code and VASP agreed within 0.05 eV on a centre and 1 point on a share nine times in ten, but another choice of orbitals often changes a share by 10 to 60% of itself, and typically moves a centre by 0.1 eV, or by 0.3 for an early metal's d and 0.7 for a metal's p."}, "notes": ["Our DFT code projects the states on free atoms' orbitals, made orthogonal by Löwdin's method, and our own script averages over energy, so counts and shares are approximate.", "A shell's centre is the mean energy of the middle 80% of its filled states, over all its element's atoms, and its marks are the means around their 10% and 90% points. Its count includes its share of the bonds, so a formally empty shell has one too.", "Energies are from the Fermi level, and states are counted down to −12 eV, or −17 for Y 4d, Ge 4s and Ge 4p. A shell may have gaps between its marks, so its centre is a mean and needn't be a level. Weight in a distant band can pull a mark far out, and the centre too.", "Densities of states are of both spins, and are converged to about 5%, except beside narrow peaks and in dips. Those at the Fermi level are averaged over about 0.1 eV, so beside a steep edge they take in its tail.", "The rest of the states lies in shells that aren't named, such as most elements' outer s, or in no orbital, as between the atoms. Most metals' empty p shells aren't projected on, so their neighbours' counts and shares take in part of that weight.", "The d shell of Y is wide enough to take in part of the neighbours' states, so its weight in the filled states and at the Fermi level can be too high.", "These states are calculated without spin–orbit coupling, which would split Pt 5d."], "values": {"filled_shells": {"Y 4d": {"electrons_per_atom": 2.0, "centre_eV": -2.83, "lower_mark_eV": -7.5, "upper_mark_eV": -0.4}, "Rh 4d": {"electrons_per_atom": 8.4, "centre_eV": -2.42, "lower_mark_eV": -5.4, "upper_mark_eV": -0.9}, "Pt 5d": {"electrons_per_atom": 8.9, "centre_eV": -4.15, "lower_mark_eV": -6.1, "upper_mark_eV": -2.1}, "Ge 4s": {"electrons_per_atom": 1.4, "centre_eV": -9.75, "lower_mark_eV": -11.4, "upper_mark_eV": -3.6}, "Ge 4p": {"electrons_per_atom": 2.9, "centre_eV": -4.29, "lower_mark_eV": -6.8, "upper_mark_eV": -0.9}}, "states_at_the_fermi_level_per_eV_per_atom": 0.4, "mean_states_per_eV_per_atom_in_ranges_from_the_fermi_level": {"−1.5 to 0 eV": 0.55, "−0.3 to 0 eV": 0.44, "0 to 0.3 eV": 0.34, "0 to 1.5 eV": 0.43}, "shares_at_the_fermi_level_percent": {"Ge 4p": 26, "Rh 4d": 24, "Y 4d": 22, "Pt 5d": 16, "Ge 4s": 3, "the rest": 10}, "states_at_the_fermi_level_per_eV_per_atom_of_its_element": {"Y 4d": 0.52, "Rh 4d": 0.57, "Pt 5d": 0.19, "Ge 4s": 0.035, "Ge 4p": 0.31}}, "structure": {"cell": {"a": 4.26, "c": 6.607}, "sites": [["Y", "1a", 0, 0, 0], ["Rh", "1b", 0, 0, 0.5], ["Pt", "2d", "1/3", "2/3", 0.2866], ["Ge", "2d", "1/3", "2/3", 0.6888]], "relaxed_in": "r²SCAN", "starting_structure": "a calculated one from the Alexandria database"}, "ground_state": {"method": "r²SCAN", "program": "our DFT code", "energy_above_hull_meV_per_atom": 57, "magnetic_order": "none"}, "notes_on_the_results": {"notes": ["Within 1.5 eV of the Fermi level the density of states, per eV and atom and averaged over about 0.1 eV, is highest (1.22) at the lower end of that range. Within 1.5 eV of the Fermi level it is lowest (0.24) at +0.45 eV."]}, "run_times": {"this_property": ["Our DFT code, r²SCAN single point with density of states (6 atoms, 600 k-points, 3,240-point k-mesh for the density of states): 14 s on 16 vCPUs (AMD EPYC)."]}}